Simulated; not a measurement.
{"formula": "FeTe3O7Cl", "space_group": "P2_1/c", "property": "orbital make-up of the electronic states", "method": {"name": "r²SCAN+U+rVV10 (U = 2.5 eV on Fe), with Löwdin's projections of the states", "program": "our DFT code", "known_error": "In our tests on eleven compounds of Cr to Ni, VASP's U, which acts on other orbitals than our DFT code's, gave the d states 1 to 9 points more of the valence edge, in one made the lowest empty state another band's, and moved the d states' centre up by up to 0.4 eV and the anion's p down by up to 0.6 in the five where those were compared, while another choice of orbitals often changes a share by 10 to 60% of itself."}, "notes": ["Our DFT code projects the states on free atoms' orbitals, made orthogonal by Löwdin's method, and our own script averages over energy, so counts and shares are approximate.", "A shell's centre is the mean energy of the middle 80% of its filled states, over all its element's atoms, and its marks are the means around their 10% and 90% points. Its count includes its share of the bonds, so a formally empty shell has one too.", "What a shell has below the lowest energy that is counted, as in the 2s bands of N, O and F, is left out, so its count can be short.", "Energies are from the valence-band top, and states are counted down to −12 eV, or −17 for Te 5s. A shell may have gaps between its marks, so its centre is a mean and needn't be a level. Weight in a distant band can pull a mark far out, and the centre too.", "The U lowers the filled states of the shell that it acts on and raises the empty ones, so these figures depend on its size.", "The shares of the highest filled and the lowest empty state are means over any states that are degenerate with them. Those within 0.3 eV can differ, since a flatter band nearby can outweigh that state.", "The rest of the states lies in shells that aren't named, such as most elements' outer s, or in no orbital, as between the atoms. Most metals' empty p shells aren't projected on, so their neighbours' counts and shares take in part of that weight.", "These states are calculated without spin–orbit coupling, which would split Te 5p.", "The remaining notes are on the crystal's structure and ground state.", "In our tests on oxides, the gap in r²SCAN with a U missed measured ones by 0.5 eV on average, and was about as often too wide as too narrow.", "r²SCAN+U+rVV10 can choose the wrong magnetic order, or give one to a crystal that really has none."], "values": {"filled_shells": {"Fe 3d": {"electrons_per_atom": 5.7, "centre_eV": -5.72, "lower_mark_eV": -7.1, "upper_mark_eV": -1.8}, "Te 5s": {"electrons_per_atom": 1.4, "centre_eV": -8.18, "lower_mark_eV": -11.2, "upper_mark_eV": -0.9}, "Te 5p": {"electrons_per_atom": 1.8, "centre_eV": -4.4, "lower_mark_eV": -6.9, "upper_mark_eV": -1.2}, "Cl 3p": {"electrons_per_atom": 5.6, "centre_eV": -1.13, "lower_mark_eV": -3.0, "upper_mark_eV": -0.2}, "O 2p": {"electrons_per_atom": 5.0, "centre_eV": -2.94, "lower_mark_eV": -6.9, "upper_mark_eV": -0.9}}, "shares_within_0.3_eV_of_the_valence_band_top_percent": {"Cl 3p": 39, "O 2p": 39, "Te 5s": 11, "Te 5p": 8, "Fe 3d": 2, "the rest": 2}, "shares_within_0.3_eV_of_the_conduction_band_bottom_percent": {"Fe 3d": 85, "O 2p": 7, "Te 5p": 5, "the rest": 2}, "shares_of_the_highest_filled_state_percent": {"Cl 3p": 42, "O 2p": 36, "Te 5s": 10, "Te 5p": 8, "Fe 3d": 2, "the rest": 1}, "shares_of_the_lowest_empty_state_percent": {"Fe 3d": 86, "Te 5p": 7, "O 2p": 5, "the rest": 2}}, "structure": {"cell": {"a": 10.734, "b": 7.35, "c": 10.841, "beta": 110.93}, "sites": [["Fe", "4e", 0.1182, 0.13, 0.0902], ["Te", "4e", 0.1019, 0.0059, 0.767], ["Te", "4e", 0.2441, 0.0258, 0.4362], ["Te", "4e", 0.3839, 0.602, 0.5836], ["Cl", "4e", 0.4924, 0.2164, 0.6212], ["O", "4e", 0.0426, 0.0051, 0.9126], ["O", "4e", 0.0913, 0.6096, 0.8348], ["O", "4e", 0.1352, 0.2404, 0.2651], ["O", "4e", 0.1509, 0.1404, 0.5316], ["O", "4e", 0.2748, 0.5016, 0.6673], ["O", "4e", 0.2895, 0.5074, 0.412], ["O", "4e", 0.2906, 0.6703, 0.0678]], "relaxed_in": "r²SCAN+U+rVV10 (U = 2.5 eV on Fe)", "starting_structure": "a calculated one from the Materials Project"}, "ground_state": {"method": "r²SCAN+U+rVV10", "program": "our DFT code", "energy_above_hull_meV_per_atom": 10, "magnetic_order": "antiferromagnetic"}, "run_times": {"this_property": ["Our DFT code, r²SCAN+U+rVV10 single point with density of states (48 atoms, 36 k-points, 288-point k-mesh for the density of states, spin-polarised): 21 min on 16 vCPUs (AMD EPYC)."]}}